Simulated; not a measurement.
{"formula": "BaSrSn6", "space_group": "R-3m", "property": "electric field gradients and quadrupole couplings", "method": {"name": "r²SCAN", "program": "dft", "known_error": "In our tests on 74 crystals, 83 quadrupole couplings of various elements lay typically 10% from the measured ones, and within 25% four times in five, though small ones can be far off."}, "notes": ["The gradients are for atoms at rest. Vzz is the tensor's principal value of largest size. A coupling is the size of eQVzz/h, for the isotope's tabulated quadrupole moment Q (Stone, IAEA, INDC(NDS)-0833, 2021). A site's number counts its element's sites in the structure's order.", "Spin–orbit coupling is left out, which can move the gradients at and beside Sn. In our tests it moved some heavy elements' by next to nothing, and Bi's in Bi₂Se₃ by over half.", "The remaining notes are on the crystal's structure and ground state.", "r²SCAN puts grey tin, the reference for Sn, about 0.1 eV per atom too far below white tin, the metal (against the real difference in Mehl et al., arXiv:2010.07168). So a metal's formation energy can be about 0.1 eV too high for each Sn atom, as our fit to measured intermetallics also finds, with a wide scatter. That changes its energy above the hull only where elemental Sn is a competing phase."], "caution": "Some of these results are doubtful; see the notes after them.", "structure": {"cell": {"a": 7.192, "c": 32.967}, "sites": [["Ba", "6c", 0, 0, 0.2084], ["Sr", "6c", 0, 0, 0.3648], ["Sn", "18h", 0.1389, 0.8611, 0.9561], ["Sn", "18h", 0.1464, 0.8536, 0.5433]], "relaxed_in": "r²SCAN", "starting_structure": "a calculated one, made by putting other elements into a structure from the Materials Project or the Crystallography Open Database and relaxing it with the learned potential PET-OMat"}, "values": {"sites": {"Ba": {"Vzz_1e21_V_per_m2": 2.55, "asymmetry": 0.0, "Vzz_axis": "along c", "isotope": "137Ba", "quadrupole_coupling_size_MHz": 14.6, "highest_NQR_line_MHz": 7.29}, "Sr": {"Vzz_1e21_V_per_m2": -0.93, "asymmetry": 0.0, "isotope": "87Sr", "quadrupole_coupling_size_MHz": 6.84, "highest_NQR_line_MHz": 1.14}, "Sn1": {"Vzz_1e21_V_per_m2": 6.34, "asymmetry": 0.37}, "Sn2": {"Vzz_1e21_V_per_m2": 11.5, "asymmetry": 0.2}}}, "ground_state": {"method": "r²SCAN", "program": "dft", "energy_above_hull_meV_per_atom": 69, "magnetic_order": "none"}, "notes_on_the_results": {"notes": ["At Sr, Sn1 and Sn2, a coarser mesh of k-points may change the gradient by up to a quarter, or by 0.04 × 10²¹ V/m² where it is small.", "The remaining notes are on the crystal's structure and ground state.", "Started from a learned potential's guess instead, DFT relaxes the crystal into another form, with space group R-3m and 31.62 Å³ per atom, which is 5 meV per atom lower.", "Another structure of this formula, one from Alexandria in space group P-6m2, lies 13 meV per atom below the crystal."]}, "run_times": {"this_property": ["r²SCAN single point with electric field gradients, 2 runs (16 atoms): 13 s (196 k-points) and 16 s (392 k-points) on 16 vCPUs (Intel Xeon)."]}}